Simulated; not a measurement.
{"formula": "LaScF6", "space_group": "Fm-3m", "property": "refractive index and optical absorption", "method": {"name": "r²SCAN by independent particles, moved to HSE06's gap, without excitons, local fields, phonons or spin–orbit coupling", "program": "dft", "known_error": "In our tests on 54 crystals with direct gaps over 1.2 eV, it missed the refractive index measured below the gap by 3% on average, while Abbe numbers were about a quarter too high, and absorption near the edge was often only half the measured."}, "notes": ["r²SCAN misplaces the f levels of La, so the transitions from or to them are unreliable.", "The onsets rest on HSE06's gap, which is too narrow in such halides, and leave out excitons, which lower a real edge and so take back part of that error. In our tests on five, that gap lay from 1.5 eV under the measured edge of absorption to 0.3 above it.", "The remaining notes are on the crystal's structure and ground state.", "The gap of a halide in r²SCAN is typically 25 to 35% too narrow, by our tests."], "caution": "Some of these results are doubtful; see the notes after them.", "values": {"refractive_index_at_long_wavelengths": 1.39, "electronic_permittivity": 1.93, "refractive_index_at_589_nm": 1.4, "abbe_number": 80, "onset_of_direct_absorption_at_1_per_μm_eV": 9.34, "onset_above_band_gap_eV": 0.04, "onset_of_direct_absorption_at_10_per_μm_eV": 9.63, "direct_absorption_at_589_nm_per_μm": 0, "efficiency_of_an_ideal_solar_cell_0.5_μm_thick_by_direct_absorption_percent": 0.0}, "structure": {"cell": {"a": 8.708}, "sites": [["La", "4a", 0, 0, 0], ["Sc", "4b", 0.5, 0.5, 0.5], ["F", "24e", 0.2682, 0, 0]], "relaxed_in": "r²SCAN", "starting_structure": "a calculated one from the Alexandria database"}, "ground_state": {"method": "r²SCAN", "program": "dft", "energy_above_hull_meV_per_atom": 98, "magnetic_order": "none"}, "notes_on_the_results": {"notes": ["Every transition is moved up by 1.72 eV, which makes the least direct gap 9.30 eV, as in HSE06. That is also its band gap.", "The transition across r²SCAN's least direct gap, at Γ, is forbidden or nearly so: its Kane energy 2|p|²/m is under 0.01 eV. The first transition at that point whose mean Kane energy is 1 eV or more lies 0.57 eV higher.", "Up to 16 eV, the mean ε₂, smoothed by 0.1 eV, has peaks of 2.8 at 10.0 eV, 3.0 at 12.2 eV and 1.4 at 15.5 eV.", "Spin–orbit coupling, which is left out, narrows the band gap by 0.06 eV, and may move the onsets by as much."]}, "run_times": {"this_property": ["HSE06 single point with band energies (8 atoms, 3×3×3 k-mesh, bands at 3 k-points): 7 s on 16 vCPUs (AMD EPYC).", "r²SCAN single point with independent-particle optics (8 atoms, 5×5×5 k-mesh, 89 bands, k·p interpolation between the k-points): 19 s on 4 vCPUs (AMD EPYC).", "r²SCAN single point with independent-particle optics (8 atoms, 5×5×5 k-mesh, 1 k-point for the optics, 43 empty bands): 6 s on 4 vCPUs (AMD EPYC).", "Together these used 3.5 vCPU-minutes."]}}